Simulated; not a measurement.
{"material": "amorphous Si₅₇Al₃₄B₉ oxynitride with 25% N", "family": "silicate glasses and oxynitrides", "design": {"base": "Si", "second": "Al", "second_percent": 34, "third": "B", "third_percent": 9, "fourth": null, "fourth_percent": 0, "nitrogen": 25}, "nominal_atomic_percent": {"Al": 13.14, "B": 3.48, "N": 15.34, "O": 46.01, "Si": 22.04}, "method": "The learned potential PET-MAD-S 1.6 cooled 6 melts of about 100 atoms (starting temperature 3700 to 4500 K) at 100 to 120 K/ps, with its pressure corrected to DFT's, to 45% of their starting temperature, and then to 300 K in a few ps. r²SCAN+rVV10 then relaxed each glass's atoms and volume at 0 K. Springs kept the hot anions from pairing. So fast a quench leaves more disorder than a real glass has, and the composition may really crystallise or unmix. VASP then calculated the cells in r²SCAN+rVV10 at one k-point, without spin. A cell counts as relaxed if no force is over 0.15 eV/Å. A learned potential proposes how the ions follow a strain or a field, and directions in which it slides are pinned. That can leave one cell's modulus a fifth too high. The moduli are Voigt's averages, an upper bound. Neighbours are counted within 1.32 times the cation's usual distance to its three nearest anions, and their means are over the cations. The mean bond length averages each kind of bond's median. The formation energy is from the elements' crystals and molecules, whose runs had their own cutoff and k-meshes, with no correction. The electrons' responses are plain r²SCAN's. The spectrum is of independent electrons on a finer mesh, with the empty bands raised by HSE06's shift. Tauc's line is fitted where α is 30,000 to 200,000 per cm, and no gap is given where it ends well below the cells' lowest transitions. The index is at 633 nm, from ε∞ in a finite field, with that spectrum's dispersion.", "check_against_measurements": {"summary": "Against measurements on dense films and bulk glasses of oxides and oxynitrides, this method's mean error, and its root-mean-square error in a change, were: density 1% low and 5% (45 cases); Young's modulus 18% low and 21% (29 cases); index 1% high and 3% (34 cases); dielectric constant κ 3% low and 37% (76 cases); Tauc gap 13% low and 23% (31 cases, and 1 with no value). Over amorphous materials of all sorts, they were 1% high and 2% for 50 bond lengths, and 1% high and 13% for 53 coordination numbers. No formation energy or thermal conductivity was compared.", "properties": {"density": {"bar": "met", "least_change_taken_as_resolved": "12%"}, "Young's modulus": {"bar": "missed, with an error in a change of 21% (23% among films), against a bar of 11% and 64% for predicting no change", "least_change_taken_as_resolved": "26%"}, "refractive index": {"bar": "missed, with an error in a change of 4.1% among films, against a bar of 3.5% and 19% for predicting no change", "least_change_taken_as_resolved": "7%"}, "dielectric constant κ": {"bar": "missed, with an error in a change of 37% (45% among films), against a bar of 15% and 90% for predicting no change", "least_change_taken_as_resolved": "45%"}, "Tauc gap": {"bar": "missed, with an error in a change of 23%, against a bar of 9% and 39% for predicting no change", "least_change_taken_as_resolved": "26%"}, "mean bond length": {"bar": "missed, with an error in a change of 2.7% among films, against a bar of 2% and 22% for predicting no change", "least_change_taken_as_resolved": "4%"}, "mean coordination number": {"bar": "missed, with an error in a change of 13% (15% among films), against a bar of 10% and 69% for predicting no change", "least_change_taken_as_resolved": "17%"}}}, "caution": "Some of these results are doubtful; see the notes after them.", "density_g_per_cm3": {"mean": 2.668, "standard_error": 0.046, "cells": 6}, "youngs_modulus_gpa": {"mean": 120.861, "standard_error": 7.704, "cells": 6}, "refractive_index": {"mean": 1.664, "standard_error": 0.015, "cells": 4}, "static_dielectric_constant": {"mean": 6.251, "standard_error": 0.26, "cells": 4}, "tauc_gap_ev": {"mean": 5.651, "standard_error": 0.06, "cells": 4}, "mean_coordination": {"mean": 3.983, "standard_error": 0.038, "cells": 6}, "mean_bond_length_angstrom": {"mean": 1.702, "standard_error": 0.004, "cells": 6}, "formation_energy_ev_per_atom": {"mean": -2.454, "standard_error": 0.009, "cells": 6}, "reuss_lower_bound_on_youngs_modulus_gpa": 112.392, "neighbours": {"Al": {"N": {"number": 0.962, "median_distance_angstrom": 1.902}, "O": {"number": 3.316, "median_distance_angstrom": 1.795}}, "B": {"N": {"number": 1.238, "median_distance_angstrom": 1.396}, "O": {"number": 1.524, "median_distance_angstrom": 1.375}}, "N": {"Al": {"number": 0.826, "median_distance_angstrom": 1.902}, "B": {"number": 0.283, "median_distance_angstrom": 1.396}, "Si": {"number": 2.011, "median_distance_angstrom": 1.731}}, "O": {"Al": {"number": 0.949, "median_distance_angstrom": 1.795}, "B": {"number": 0.116, "median_distance_angstrom": 1.375}, "Si": {"number": 1.243, "median_distance_angstrom": 1.626}}, "Si": {"N": {"number": 1.402, "median_distance_angstrom": 1.731}, "O": {"number": 2.598, "median_distance_angstrom": 1.626}}}, "spectrum": {"note": "Near and below the gap it includes the defect states that so fast a quench leaves.", "photon_energy_ev": [4.7, 5.2, 5.7, 6.2, 6.7, 7.2, 7.7, 8.2, 8.7], "epsilon_2": [0.001, 0.008, 0.031, 0.101, 0.245, 0.502, 0.76, 1.116, 1.504]}, "notes_on_the_results": {"known_limit": "Over the 6 cells of amorphous Si₅₇Al₃₄B₉ oxynitride with 25% N, 5 of the 21 B atoms have only two neighbours. The learned potential's fast quench often leaves such atoms, so boron's coordination here, and the properties that depend on it, needn't be a real glass's.", "remarks": ["HSE06's highest filled and lowest empty levels at Γ, which may be a defect's, lie 4.86, 4.78, 4.67, 4.99 eV apart in the cells. It puts the six levels on each side of the gap 0.99 eV further apart, on average, than r²SCAN does.", "Tauc's line is fitted to the cells' mean r²SCAN spectrum of independent electrons, raised by that much, where α is 30,000 to 200,000 cm⁻¹. α first reaches 10,000 cm⁻¹ at 6.05 eV and 100,000 cm⁻¹ at 7.35 eV.", "The cells' own indices are 1.687, 1.645, 1.632, 1.691, and those cells' mean density is 2.652 g/cm³."]}, "run_times": ["melt and quench on the learned potential PET-MAD-S 1.6 (with VASP's single points, to correct its pressure), 6 runs (98 to 101 atoms): 6,832 to 10,748 s each on 4 vCPUs (AMD EPYC).", "r²SCAN+rVV10 relaxation in VASP, 6 runs (98 to 101 atoms): 173 to 378 s each on 16 vCPUs (AMD EPYC, Intel Xeon).", "r²SCAN response to a field in VASP, 4 runs (98 to 101 atoms): 510 to 1,142 s each on 16 vCPUs (AMD EPYC, Intel Xeon).", "r²SCAN+rVV10 force constants in VASP, 4 runs (98 to 101 atoms): 321 to 640 s each on 16 vCPUs (AMD EPYC, Intel Xeon).", "r²SCAN+rVV10 elastic constants in VASP, 6 runs (98 to 101 atoms): 507 to 1,075 s each on 16 vCPUs (AMD EPYC, Intel Xeon).", "HSE06 levels in VASP, 4 runs (98 to 101 atoms): 113 to 122 s each on 16 vCPUs (AMD EPYC).", "r²SCAN optical spectrum in VASP, 4 runs (98 to 101 atoms): 386 to 494 s each on 16 vCPUs (AMD EPYC, Intel Xeon)."]}